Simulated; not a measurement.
{"formula": "Cs3Mo2Br9", "space_group": "P6_3/mmc", "property": "electric field gradients and quadrupole couplings", "method": {"name": "r²SCAN+U+rVV10 (U = 2.7 eV on Mo)", "program": "dft", "known_error": "In our tests on 74 crystals, none a known magnet or with a U, 83 quadrupole couplings lay typically 10% from the measured ones, but small ones can be far off, and in four salts with nearly degenerate d orbitals Fe's Mössbauer splittings were mostly 1.6 to 3 times too large."}, "notes": ["The gradients are for atoms at rest. Vzz is the tensor's principal value of largest size. A coupling is the size of eQVzz/h, for the isotope's tabulated quadrupole moment Q (Stone, IAEA, INDC(NDS)-0833, 2021). A site's number counts its element's sites in the structure's order.", "The gradients are those of the magnetic state, whose order, uneven filling of the orbitals or slight distortion can give a site a gradient or an asymmetry that the structure's symmetry forbids. Where it makes a site's atoms differ, the largest is given. An NQR line leaves out the hyperfine field of that order, which would split it.", "The remaining notes are on the crystal's structure and ground state.", "r²SCAN+U+rVV10 can choose the wrong magnetic order, or give one to a crystal that really has none."], "caution": "The crystal's structure or ground state is in some doubt; see the notes after the results.", "values": {"sites": {"Cs1": {"Vzz_1e21_V_per_m2": -2.7, "asymmetry": 0.0, "isotope": "133Cs", "quadrupole_coupling_size_MHz": 0.224, "highest_NQR_line_MHz": 0.048}, "Cs2": {"Vzz_1e21_V_per_m2": 3.6, "asymmetry": 0.01, "isotope": "133Cs", "quadrupole_coupling_size_MHz": 0.299, "highest_NQR_line_MHz": 0.064}, "Mo": {"Vzz_1e21_V_per_m2": -0.112, "asymmetry": 0.17, "isotope": "95Mo", "quadrupole_coupling_size_MHz": 0.06, "highest_NQR_line_MHz": 0.018}, "Br1": {"Vzz_1e21_V_per_m2": -20.5, "asymmetry": 0.41, "Vzz_axis": "at right angles to c", "isotope": "79Br", "quadrupole_coupling_size_MHz": 153, "highest_NQR_line_MHz": 78.5}, "Br2": {"Vzz_1e21_V_per_m2": 25.8, "asymmetry": 0.01, "Vzz_axis": "towards a neighbouring Mo", "isotope": "79Br", "quadrupole_coupling_size_MHz": 192, "highest_NQR_line_MHz": 96.2}}}, "structure": {"cell": {"a": 7.562, "c": 18.949}, "sites": [["Cs", "2b", 0, 0, 0.25], ["Cs", "4f", "1/3", "2/3", 0.0732], ["Mo", "4f", "1/3", "2/3", 0.6621], ["Br", "6h", 0.5046, 0.0092, 0.25], ["Br", "12k", 0.17, 0.34, 0.5878]], "relaxed_in": "r²SCAN+U+rVV10 (U = 2.7 eV on Mo)", "starting_structure": "a measured one from the Crystallography Open Database"}, "ground_state": {"method": "r²SCAN+U+rVV10", "program": "dft", "energy_above_hull_meV_per_atom": 0, "magnetic_order": "antiferromagnetic"}, "notes_on_the_results": {"notes": ["By Löwdin's projections, Br1's p orbital along the axis of Vzz holds 1.88 electrons, and the two across it 1.73 each on average; Br2's p orbital along the axis of Vzz holds 1.64 electrons, and the two across it 1.85 each on average. These counts move charge from anions to cations, so they compare only between sites with like neighbours, and to about 0.03 electron. In our tests such counts followed large changes of a gradient, but not always those of about 10%.", "The remaining notes are on the crystal's structure and ground state.", "The gap in r²SCAN+U+rVV10 may be too narrow, but a U on Mo or W can also open a gap in a crystal that is really a metal.", "A U works against bonds between atoms of Mo or W, and favours moments in their place: in our tests with r²SCAN, it removed the pairs of MoO₂'s measured structure, and took the real La₂Mo₂O₇ from 9 to 67 meV per atom above the hull. Here such atoms have moments and lie near enough to bond, so those moments, the structure and any gap may be false, and the crystal may seem more stable than it is."]}, "run_times": {"this_property": ["r²SCAN+U+rVV10 single point with electric field gradients (56 atoms, 30 k-points, spin-polarised): 2.5 min on 16 vCPUs (AMD EPYC).", "r²SCAN+U+rVV10 single point (56 atoms, 30 k-points, spin-polarised): 3.5 min on 16 vCPUs (AMD EPYC).", "Together these used 97 vCPU-minutes."]}}